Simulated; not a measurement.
{"formula": "RbCrMo2O8", "space_group": "P-3", "property": "band gap", "method": {"name": "HSE06, without phonons or spin–orbit coupling", "program": "dft", "known_error": "In our tests on 44 magnetic insulators of 3d metals, HSE06 missed the measured gap, mostly an edge of absorption, by 0.7 eV on average, and was usually too wide."}, "notes": ["The least direct gap is taken within one spin.", "Excitations within a partly filled d shell can absorb light far below this gap.", "The remaining notes are on the crystal's structure and ground state.", "r²SCAN+U can choose the wrong magnetic order, or give one to a crystal that really has none."], "caution": "The crystal's structure or ground state is in some doubt; see the notes after the results.", "structure": {"cell": {"a": 5.539, "c": 7.595}, "sites": [["Rb", "1a", 0, 0, 0], ["Cr", "1b", 0, 0, 0.5], ["Mo", "2d", "1/3", "2/3", 0.2776], ["O", "2d", "1/3", "2/3", 0.0507], ["O", "6g", 0.0935, 0.3213, 0.3481]], "relaxed_in": "r²SCAN+U (U = 1 eV on Cr and 2.7 eV on Mo)", "starting_structure": "a calculated one from the Open Quantum Materials Database"}, "values": {"band_gap_eV": 4.15, "gap_type": "between opposite spins", "valence_top_at": "L", "conduction_bottom_at": "Γ", "least_direct_gap_eV": 4.47, "least_direct_gap_at": "L", "sizes_of_the_largest_moments_within_atomic_spheres_μB": {"Cr": 2.41}}, "ground_state": {"method": "r²SCAN+U", "program": "dft", "energy_above_hull_meV_per_atom": 0, "band_gap_eV": 2.95, "magnetic_order": "ferromagnetic", "kind_of_order_is_decided_in_this_method": false}, "notes_on_the_results": {"notes": ["The valence top is in the majority spin, and the conduction bottom in the other.", "The remaining notes are on the crystal's structure and ground state.", "The crystal's relaxation moved far from the starting structure.", "The magnetic order is undecided, since the lowest states are too close to rank with confidence."]}, "run_times": {"this_property": ["HSE06 single point with band energies (12 atoms, 36 k-points, bands at 4 k-points, spin-polarised): 45 s on 16 vCPUs (Intel Xeon)."]}}